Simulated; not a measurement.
{"formula": "Ti2Pt9Al", "space_group": "P4/mmm", "property": "relaxed structure and formation energy", "method": {"name": "r²SCAN", "program": "our DFT code", "known_error": "On alloys and other crystals with few anions or none in our tests, it missed measured formation enthalpies by 0.05 eV per atom and volumes by 1.5% on average. Its competing phases and elements may have used any of our builds. Put on one zero, their energies agreed within 0.13 meV per atom in nine of ten, but about one magnetic run in fifty ended in another state."}, "notes": ["A learned potential took the relaxation's first steps, and DFT finished it. No distortion of lower symmetry was looked for, except any that an order of spins or orbitals brings, so the crystal may be unstable against one.", "The values with spin–orbit coupling rest on a further run, with no atom moved. All the others leave it out. In our tests on six compounds, our DFT code and VASP differed by 0.01 eV per atom on average in the coupling's effect on the formation energy.", "The hull is built from a list of measured and predicted phases of these elements, in the same method. Most of those were relaxed by a learned potential and then loosely by DFT, which in a few left the potential's cell as it was.", "In our tests the cohesive energies of 22 transition metals missed by 0.4 eV per atom on average, and a compound carries its elements' errors in proportion.", "The states at the Fermi level are averaged over about 0.1 eV.", "A label such as Pt1 counts that element's sites, in the structure's order.", "The formation energy is relative to ω-Ti (lower in r²SCAN than its usual form), fcc Pt and fcc Al.", "Our list of phases has no other structure of this formula, so none was compared."], "structure": {"cell": {"a": 3.911, "c": 11.723}, "sites": [["Ti", "2g", 0, 0, 0.3302], ["Pt", "1c", 0.5, 0.5, 0], ["Pt", "2e", 0, 0.5, 0.5], ["Pt", "2h", 0.5, 0.5, 0.3337], ["Pt", "4i", 0, 0.5, 0.1682], ["Al", "1a", 0, 0, 0]], "relaxed_in": "r²SCAN", "before_relaxation": {"source": "a calculated one from the Alexandria database", "space_group": "P4/mmm", "cell": {"a": 3.941, "c": 11.79}, "sites": [["Ti", "2g", 0, 0, 0.33], ["Pt", "1c", 0.5, 0.5, 0], ["Pt", "2e", 0, 0.5, 0.5], ["Pt", "2h", 0.5, 0.5, 0.3337], ["Pt", "4i", 0, 0.5, 0.1683], ["Al", "1a", 0, 0, 0]]}}, "values": {"formation_energy_eV_per_atom": -0.88, "energy_above_hull_meV_per_atom": 0, "cohesive_energy_eV_per_atom": 6.22, "band_gap_eV": 0.0, "states_at_fermi_level_per_eV_per_atom": 0.35, "unenhanced_sommerfeld_coefficient_mJ_per_K2_per_mol_of_atoms": 0.84, "density_g_per_cm3": 17.39, "volume_Å3_per_atom": 14.94, "magnetic_order": "none", "formation_energy_with_spin_orbit_eV_per_atom": -0.856, "band_gap_with_spin_orbit_eV": 0.0, "states_at_fermi_level_with_spin_orbit_per_eV_per_atom": 0.36, "dimensions_of_bonding": 3, "is_polar": false, "nearest_neighbours_Å": {"Ti–Pt": 2.73, "Pt–Pt": 2.75, "Pt–Al": 2.77}, "neighbours": {"Ti": "12 Pt (4 at 2.73, 4 at 2.77 and 4 at 2.79 Å) [cuboctahedron]", "Pt1": "4 Al at 2.77 Å and 8 Pt at 2.78 Å [cuboctahedron]", "Pt2": "8 Pt (4 at 2.76 and 4 at 2.77 Å) and 4 Ti at 2.79 Å [cuboctahedron]", "Pt3": "8 Pt (4 at 2.75 and 4 at 2.76 Å) and 4 Ti at 2.77 Å [cuboctahedron]", "Pt4": "2 Ti at 2.73 Å, 8 Pt (2 at 2.75, 4 at 2.77 and 2 at 2.78 Å) and 2 Al at 2.78 Å [cuboctahedron]", "Al": "12 Pt (4 at 2.77 and 8 at 2.78 Å) [cuboctahedron]"}, "shortest_distances_of_other_pairs_Å": {"Ti–Al": 3.87, "Ti–Ti": 3.91, "Al–Al": 3.91}, "lowest_mixture_of_other_formulas": [{"formula": "TiPt6Al", "space_group": "P4/mmm", "share_of_atoms": 0.667, "formation_energy_eV_per_atom": -0.849, "structure_is_by_analogy": true}, {"formula": "TiPt3", "space_group": "P6_3/mmc", "share_of_atoms": 0.333, "formation_energy_eV_per_atom": -0.919, "structure_is_from": "the Materials Project"}], "energy_above_that_mixture_meV_per_atom": -7}, "notes_on_the_results": {"notes": ["The relaxed crystal is itself among the listed phases, one from Alexandria.", "No lower state came from starting with parallel spins."]}, "run_times": {"relaxation_and_ground_state": ["The learned potential PET-MAD, first guess at the structure, which DFT may not use (12 atoms): 10 s on 4 vCPUs (AMD EPYC).", "Our DFT code, r²SCAN single point, 5 runs (12 atoms): from 12 s (243 k-points, light settings) to 23 s (486 k-points) on 4 vCPUs (AMD EPYC), summing to 78 s.", "Our DFT code, r²SCAN relaxation (12 atoms, 196 k-points, 4 steps): 9 s on 16 vCPUs (AMD EPYC).", "Our DFT code, r²SCAN single point with band energies (12 atoms, 256 k-points, bands at 126 k-points): 12 s on 16 vCPUs (AMD EPYC).", "Our DFT code, r²SCAN single point with density of states (12 atoms, 128 k-points, 1,024-point k-mesh for the density of states): 22 s on 4 vCPUs (AMD EPYC).", "Our DFT code, r²SCAN+SOC single point with density of states (12 atoms, 128 k-points, 1,024-point k-mesh for the density of states): 27 s on 16 vCPUs (AMD EPYC).", "Together these used 20 vCPU-minutes."]}}